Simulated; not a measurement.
{"formula": "Ni2PtZn", "space_group": "P4/mmm", "property": "orbital make-up of the electronic states", "method": {"name": "r²SCAN, with Löwdin's projections of the states", "program": "our DFT code", "known_error": "In our tests on 61 crystals, our DFT code and VASP agreed within 0.05 eV on a centre and 1 point on a share nine times in ten, but another choice of orbitals often changes a share by 10 to 60% of itself, and typically moves a centre by 0.1 eV, or by 0.3 for an early metal's d and 0.7 for a metal's p."}, "notes": ["Our DFT code projects the states on free atoms' orbitals, made orthogonal by Löwdin's method, and our own script averages over energy, so counts and shares are approximate.", "A shell's centre is the mean energy of the middle 80% of its filled states, over all its element's atoms, and its marks are the means around their 10% and 90% points. Its count includes its share of the bonds, so a formally empty shell has one too.", "In our tests against measurement (in arXiv:1505.05245 and arXiv:2007.11150), r²SCAN put the d states of Zn and Cd 1.6 to 3.2 eV too high.", "Energies are from the Fermi level, and states are counted down to −12 eV, or −17 for Zn 3d. A shell may have gaps between its marks, so its centre is a mean and needn't be a level. Weight in a distant band can pull a mark far out, and the centre too.", "Densities of states are of both spins, and are converged to about 5%, except beside narrow peaks and in dips. Those at the Fermi level are averaged over about 0.1 eV, so beside a steep edge they take in its tail.", "The rest of the states lies in shells that aren't named, such as most elements' outer s, or in no orbital, as between the atoms. Most metals' empty p shells aren't projected on, so their neighbours' counts and shares take in part of that weight.", "These states are calculated without spin–orbit coupling, which would split Pt 5d.", "The remaining notes are on the crystal's structure and ground state.", "r²SCAN can give a metal moments that are too large, or that the real one lacks, and can choose the wrong order."], "values": {"filled_shells": {"Ni 3d": {"electrons_per_atom": 8.9, "centre_eV": -1.72, "lower_mark_eV": -3.9, "upper_mark_eV": -0.6}, "Pt 5d": {"electrons_per_atom": 9.2, "centre_eV": -3.65, "lower_mark_eV": -5.9, "upper_mark_eV": -1.1}, "Zn 3d": {"electrons_per_atom": 10.0, "centre_eV": -7.28, "lower_mark_eV": -7.6, "upper_mark_eV": -6.2}}, "states_at_the_fermi_level_per_eV_per_atom": 0.63, "mean_states_per_eV_per_atom_in_ranges_from_the_fermi_level": {"−1.5 to 0 eV": 1.8, "−0.3 to 0 eV": 0.67, "0 to 0.3 eV": 0.57, "0 to 1.5 eV": 0.41}, "shares_at_the_fermi_level_percent": {"Ni 3d": 64, "Pt 5d": 12, "Zn 3d": 1, "the rest": 23}, "states_at_the_fermi_level_per_eV_per_atom_of_its_element": {"Ni 3d": 0.81, "Pt 5d": 0.3, "Zn 3d": 0.019}}, "structure": {"cell": {"a": 3.643, "c": 3.739}, "sites": [["Ni", "2e", 0, 0.5, 0.5], ["Pt", "1a", 0, 0, 0], ["Zn", "1c", 0.5, 0.5, 0]], "relaxed_in": "r²SCAN", "starting_structure": "a calculated one from the Alexandria database"}, "ground_state": {"method": "r²SCAN", "program": "our DFT code", "energy_above_hull_meV_per_atom": 58, "magnetic_order": "ferromagnetic"}, "notes_on_the_results": {"notes": ["Within 1.5 eV of the Fermi level the density of states, per eV and atom and averaged over about 0.1 eV, is highest (2.64) at −1.40 eV. It stays above half of that from −1.83 to −0.43 eV, which reaches beyond those 1.5 eV. Within 1.5 eV of the Fermi level it is lowest (0.20) at +1.30 eV."]}, "run_times": {"this_property": ["Our DFT code, r²SCAN single point with density of states (4 atoms, 10×10×10 k-mesh, 18×18×18 k-mesh for the density of states, spin-polarised): 51 s on 4 vCPUs (AMD EPYC)."]}}